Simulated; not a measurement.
{"formula": "Y2Mg2Ge3", "space_group": "C2/m", "property": "electric field gradients and quadrupole couplings", "method": {"name": "r²SCAN", "program": "dft", "known_error": "In our tests on 74 crystals, 83 quadrupole couplings of various elements lay typically 10% from the measured ones, and within 25% four times in five, though small ones can be far off."}, "notes": ["The gradients are for atoms at rest. Vzz is the tensor's principal value of largest size. A coupling is the size of eQVzz/h, for the isotope's tabulated quadrupole moment Q (Stone, IAEA, INDC(NDS)-0833, 2021). A site's number counts its element's sites in the structure's order."], "structure": {"cell": {"a": 15.373, "b": 4.303, "c": 12.019, "beta": 125.95}, "sites": [["Y", "4i", 0.1099, 0, 0.4529], ["Y", "4i", 0.2307, 0, 0.8298], ["Mg", "4i", 0.0891, 0, 0.1595], ["Mg", "4i", 0.45, 0, 0.174], ["Ge", "4i", 0.136, 0, 0.9815], ["Ge", "4i", 0.3344, 0, 0.6758], ["Ge", "4i", 0.4196, 0, 0.3797]], "relaxed_in": "r²SCAN", "starting_structure": "a calculated one from the Alexandria database"}, "values": {"sites": {"Y1": {"Vzz_1e21_V_per_m2": -1.47, "asymmetry": 0.11}, "Y2": {"Vzz_1e21_V_per_m2": -2.69, "asymmetry": 0.56}, "Mg1": {"Vzz_1e21_V_per_m2": 1.03, "asymmetry": 0.72, "Vzz_axis": "towards a neighbouring Ge", "isotope": "25Mg", "quadrupole_coupling_size_MHz": 4.94, "highest_NQR_line_MHz": 1.37}, "Mg2": {"Vzz_1e21_V_per_m2": 1.05, "asymmetry": 0.15, "Vzz_axis": "at 81° to its shortest bond (to Ge)", "isotope": "25Mg", "quadrupole_coupling_size_MHz": 5.07, "highest_NQR_line_MHz": 1.51}, "Ge1": {"Vzz_1e21_V_per_m2": 5.29, "asymmetry": 0.68, "isotope": "73Ge", "quadrupole_coupling_size_MHz": 25.1, "highest_NQR_line_MHz": 4.02}, "Ge2": {"Vzz_1e21_V_per_m2": -1.68, "asymmetry": 0.41, "isotope": "73Ge", "quadrupole_coupling_size_MHz": 7.94, "highest_NQR_line_MHz": 1.3}, "Ge3": {"Vzz_1e21_V_per_m2": 5.44, "asymmetry": 0.54, "isotope": "73Ge", "quadrupole_coupling_size_MHz": 25.8, "highest_NQR_line_MHz": 4.19}}}, "ground_state": {"method": "r²SCAN", "program": "dft", "energy_above_hull_meV_per_atom": 63, "magnetic_order": "none"}, "notes_on_the_results": {"notes": ["At Y1, Y2, Ge1, Ge2 and Ge3, a coarser mesh of k-points may change the gradient by up to a quarter, or by 0.04 × 10²¹ V/m² where it is small."]}, "run_times": {"this_property": ["r²SCAN single point with electric field gradients, 2 runs (14 atoms): 20 s (300 k-points) and 38 s (675 k-points) on 16 vCPUs (Intel Xeon)."]}}